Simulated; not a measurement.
{"formula": "LaBiSb2", "space_group": "P4/mmm", "property": "Mössbauer parameters", "of": {"nucleus": "121Sb"}, "method": {"name": "r²SCAN+rVV10", "program": "dft", "known_error": "In our tests its isomer shifts missed 16 measured ones by 0.5 mm/s on average, and its quadrupole couplings missed 83 measured ones of various elements, three of them Sb's, by 10% in the median."}, "notes": ["The parameters are for atoms at rest. Velocities are for the γ ray of 37.13 keV. The coupling is eQVzz, for the ground level's tabulated quadrupole moment Q of −543 mb (Stone, IAEA, INDC(NDS)-0833, 2021).", "The isomer shift is against InSb, from the density at the nucleus by a straight line that is fitted to the measured shifts of 16 sites. In our tests that line put InSb itself at +0.47 mm/s, and not at zero. How well it ranks similar crystals hasn't been tested.", "Spin–orbit coupling is left out, which can move the gradients at and beside Bi and Sb. In our tests it moved some heavy elements' by next to nothing, and Bi's in Bi₂Se₃ by over half."], "values": {"sites": {"Sb": {"isomer_shift_mm_per_s": -2.05, "quadrupole_coupling_mm_per_s": -15.69, "Vzz_1e21_V_per_m2": 35.8, "asymmetry": 0.23, "Vzz_axis": "at right angles to c"}}}, "structure": {"cell": {"a": 5.099, "c": 4.469}, "sites": [["La", "1a", 0, 0, 0], ["Bi", "1c", 0.5, 0.5, 0], ["Sb", "2e", 0, 0.5, 0.5]], "relaxed_in": "r²SCAN+rVV10", "starting_structure": "a calculated one from the Alexandria database"}, "ground_state": {"method": "r²SCAN+rVV10", "program": "dft", "energy_above_hull_meV_per_atom": 110, "magnetic_order": "none"}, "notes_on_the_results": {"notes": ["By Löwdin's projections, Sb's valence shell holds 1.73 s and 3.36 p electrons, of which the p orbital along the axis of Vzz holds 0.93 electrons, and the two across it 1.21 each on average. These counts move charge from anions to cations, so they compare only between sites with like neighbours, and to about 0.03 electron. In our tests such counts followed large changes of a gradient, but not always those of about 10%. In a few test crystals an s electron was worth about −19 mm/s of shift, and a p electron +1."]}, "run_times": {"this_property": ["r²SCAN+rVV10 single point with electric field gradients, 2 runs (4 atoms): 15 s (3,328 k-points) and 20 s (8,704 k-points) on 16 vCPUs.", "r²SCAN+rVV10 single point (4 atoms, 1,800 k-points): 29 s on 4 vCPUs (AMD EPYC).", "Together these used 11 vCPU-minutes."]}}